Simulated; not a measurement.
{"formula": "Mg8Pt", "space_group": "I4/mmm", "property": "relaxed structure and formation energy", "method": {"name": "r²SCAN", "program": "dft", "known_error": "On alloys and other crystals with few anions or none in our tests, it missed measured formation enthalpies by 0.05 eV per atom and volumes by 1.5% on average. Its competing phases and elements may have used any of our builds. Put on one zero, their energies agreed within 0.13 meV per atom in nine of ten, but about one magnetic run in fifty ended in another state."}, "notes": ["A learned potential took the relaxation's first steps, and DFT finished it. No distortion of lower symmetry was looked for, except any that an order of spins or orbitals brings, so the crystal may be unstable against one.", "The values with spin–orbit coupling rest on a further run, with no atom moved. All the others leave it out.", "The hull is built from a list of measured and predicted phases of these elements, in the same method. Most of those were relaxed by a learned potential and then loosely by DFT, which in a few left the potential's cell as it was.", "In our tests the cohesive energies of 22 transition metals missed by 0.4 eV per atom on average, and a compound carries its elements' errors in proportion.", "The states at the Fermi level are averaged over about 0.1 eV.", "A label such as Mg1 counts that element's sites, in the structure's order.", "The formation energy is relative to hcp Mg and fcc Pt.", "Our list of phases has no other structure of this formula, so none was compared."], "values": {"formation_energy_eV_per_atom": -0.207, "energy_above_hull_meV_per_atom": 68, "cohesive_energy_eV_per_atom": 2.36, "band_gap_eV": 0.0, "states_at_fermi_level_per_eV_per_atom": 0.32, "unenhanced_sommerfeld_coefficient_mJ_per_K2_per_mol_of_atoms": 0.76, "density_g_per_cm3": 3.55, "volume_Å3_per_atom": 20.24, "magnetic_order": "none", "formation_energy_with_spin_orbit_eV_per_atom": -0.199, "band_gap_with_spin_orbit_eV": 0.0, "states_at_fermi_level_with_spin_orbit_per_eV_per_atom": 0.32, "dimensions_of_bonding": 3, "is_polar": false, "nearest_neighbours_Å": {"Mg–Pt": 2.83, "Mg–Mg": 2.97}, "neighbours": {"Mg1": "2 Pt at 2.83 Å and 10 Mg (6 at 2.97, 2 at 3.32 and 2 at 3.41 Å)", "Mg2": "11 Mg at 2.97 to 3.41 Å and 1 Pt at 3.21 Å", "Pt": "12 Mg (8 at 2.83 and 4 at 3.21 Å) [cuboctahedron]"}, "shortest_distances_of_other_pairs_Å": {"Pt–Pt": 3.81}, "lowest_mixture_of_other_formulas": [{"formula": "Mg", "share_of_atoms": 0.556}, {"formula": "Mg3Pt", "space_group": "P6_3cm", "share_of_atoms": 0.444, "formation_energy_eV_per_atom": -0.62, "structure_is_from": "the Materials Project"}], "energy_above_that_mixture_meV_per_atom": 68}, "structure": {"cell": {"a": 9.784, "c": 3.806}, "sites": [["Mg", "8h", 0.3484, 0.3484, 0], ["Mg", "8i", 0.3284, 0, 0], ["Pt", "2a", 0, 0, 0]], "relaxed_in": "r²SCAN", "before_relaxation": {"source": "a calculated one from the Alexandria database", "space_group": "I4/mmm", "cell": {"a": 9.979, "c": 3.738}, "sites": [["Mg", "8h", 0.3489, 0.3489, 0], ["Mg", "8i", 0.3295, 0, 0], ["Pt", "2a", 0, 0, 0]]}}, "notes_on_the_results": {"notes": ["No moments survive from a start with parallel spins."]}, "run_times": {"relaxation_and_ground_state": ["The learned potential PET-MAD, first guess at the structure, which DFT may not use (9 atoms): 13 s on 4 vCPUs (AMD EPYC).", "r²SCAN single point, 4 runs (9 atoms): from 5 s (180 k-points, light settings) to 13 s (648 k-points) on 4 vCPUs (Intel Xeon), summing to 35 s.", "r²SCAN relaxation, 2 runs (9 atoms): 7 s (320 k-points, 7 steps) and 14 s (648 k-points, 6 steps) on 16 vCPUs (AMD EPYC).", "r²SCAN single point with band energies (9 atoms, 320 k-points, bands at 145 k-points): 9 s on 16 vCPUs (AMD EPYC).", "r²SCAN single point with density of states (9 atoms, 162 k-points, 1,296-point k-mesh for the density of states): 27 s on 4 vCPUs (Intel Xeon).", "r²SCAN+SOC single point with density of states (9 atoms, 162 k-points, 1,296-point k-mesh for the density of states): 25 s on 16 vCPUs (Intel Xeon).", "Together these used 20 vCPU-minutes."]}}